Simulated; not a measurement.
{"formula": "Cs2SrCaCl6", "space_group": "Fm-3m", "property": "orbital make-up of the electronic states", "method": {"name": "r²SCAN+rVV10, with Löwdin's projections of the states", "program": "our DFT code", "known_error": "In our tests on 61 crystals, our DFT code and VASP agreed within 0.05 eV on a centre and 1 point on a share nine times in ten, but another choice of orbitals often changes a share by 10 to 60% of itself, and typically moves a centre by 0.1 eV, or by 0.3 for an early metal's d and 0.7 for a metal's p."}, "notes": ["Our DFT code projects the states on free atoms' orbitals, made orthogonal by Löwdin's method, and our own script averages over energy, so counts and shares are approximate.", "A shell's centre is the mean energy of the middle 80% of its filled states, over all its element's atoms, and its marks are the means around their 10% and 90% points. Its count includes its share of the bonds, so a formally empty shell has one too.", "Energies are from the valence-band top, and states are counted down to −17 eV. A shell may have gaps between its marks, so its centre is a mean and needn't be a level. Weight in a distant band can pull a mark far out, and the centre too.", "The shares of the highest filled and the lowest empty state are means over any states that are degenerate with them. Those within 0.3 eV can differ, since a flatter band nearby can outweigh that state.", "The empty d shells of Sr and Ca are projected on for the shares, and not for the counts.", "The empty d shell of Cs isn't projected on, so the other atoms' shares take in part of that weight.", "The d shells of Sr and Ca are wide enough to take in part of the neighbours' states, so their weight in the filled states can be too high.", "These states are calculated without spin–orbit coupling, which would split Cs 5p.", "The remaining notes are on the crystal's structure and ground state.", "The gap of a halide in r²SCAN+rVV10 is typically 25 to 35% too narrow, by our tests."], "caution": "Some of these results are doubtful; see the notes after them.", "values": {"filled_shells": {"Cs 5p": {"electrons_per_atom": 6.0, "centre_eV": -6.0, "lower_mark_eV": -6.0, "upper_mark_eV": -6.0}, "Cl 3p": {"electrons_per_atom": 5.8, "centre_eV": -0.87, "lower_mark_eV": -1.6, "upper_mark_eV": -0.2}}, "shares_within_0.3_eV_of_the_valence_band_top_percent": {"Cl 3p": 99, "the rest": 1}, "shares_within_0.3_eV_of_the_conduction_band_bottom_percent": {"Cl 3p": 1, "the rest": 98}, "shares_of_the_highest_filled_state_percent": {"Cl 3p": 100}, "shares_of_the_lowest_empty_state_percent": {"the rest": 100}}, "structure": {"cell": {"a": 10.984}, "sites": [["Cs", "8c", 0.25, 0.25, 0.25], ["Sr", "4a", 0, 0, 0], ["Ca", "4b", 0.5, 0.5, 0.5], ["Cl", "24e", 0.256, 0, 0]], "relaxed_in": "r²SCAN+rVV10", "starting_structure": "a calculated one from the Alexandria database"}, "ground_state": {"method": "r²SCAN+rVV10", "program": "our DFT code", "energy_above_hull_meV_per_atom": 17, "magnetic_order": "none"}, "notes_on_the_results": {"notes": ["The highest energy at which Cs 5p holds most of the states is −5.92 eV, and the next band begins 3.55 eV above that.", "The rest of the states lies in shells that aren't named, such as most elements' outer s, or in no orbital, as between the atoms. At the conduction-band bottom it is so large that the named shells are a poor description. Most metals' empty p shells aren't projected on, so their neighbours' counts and shares take in part of that weight."]}, "run_times": {"this_property": ["Our DFT code, r²SCAN+rVV10 single point with density of states, 2 runs (10 atoms, 4×4×4 k-mesh, 9×9×9 k-mesh for the density of states): 10 to 11 s each on 16 vCPUs (Intel Xeon).", "Of these, the runs added for the analysis of the shells (methods run: r²SCAN+rVV10) used 2.7 vCPU-minutes.", "Of these, the runs added for the analysis of the band edges (methods run: r²SCAN+rVV10) used 2.9 vCPU-minutes.", "A calculation may also rest on runs that weren't added for it."]}}